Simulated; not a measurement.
{"what": "the Hf 4f XPS line, atom by atom", "series": ["the Hf 4f line in this stack, by the atom's bonds and depth, with typical atoms of the commonest and the most unlike bondings", "the core lines of monoclinic HfO₂(001) on amorphous SiO₂ and of stacks of the same bonding, by the share of Zr among Hf and Zr"], "stack": "monoclinic HfO₂(001) on amorphous SiO₂", "model": "The clean cell has 267 atoms and is 11.5 × 11.6 Å in the plane. It repeats 13 Å of monoclinic HfO₂ and 14 Å of amorphous SiO₂, with no vacuum. The periodic stack has 13 Å of monoclinic HfO₂(001), at its own lattice, and 14 Å of amorphous SiO₂, with two abrupt interfaces and no hydrogen. The glass was melted and quenched between the crystal's faces, with springs to keep the crystal whole, on the learned potential NEP89, and then annealed on the learned potential PET-MAD, while a restraint kept the layers from polarising along the normal. This one was chosen from 8 that r²SCAN relaxed, by their energies, gaps, built-in fields and odd coordinations. r²SCAN aged it by keeping whichever of 377 local disturbances lowered it, and relaxed its atoms and its period. It is one model of many possible local structures.", "method": "XPS binding energies by ΔSCF in VASP 6.6.1, with plane waves to 420 eV and PAW potentials, in the screened hybrid HSE06, the meta-GGA r²SCAN and the GGA PBEsol, each self-consistent. A binding energy is the total energy with one core electron taken from one atom, less the ground state's, with the atoms held. The valence electrons relax about the hole. The hole is spherical and has no spin, and the other core electrons are frozen, so there are no multiplets, spin–orbit splittings, satellites or widths. The structures were relaxed beforehand in our DFT code's HSE06. The runs have the one k-point (¼, ¼, ¼). The electron leaves the cell, and the hole's periodic images are removed by this study's own solution of Komsa and Pasquarello's model, with the layers' calculated optical permittivities. That leaves a lone hole at its nearest interface, with the thick layer on each side going on for ever, and with any layer of under 8.5 Å between them as it is. No layer has free carriers. The PAW files are Hf_sv_GW, O and Si_GW. VASP's warning from BRMIX comes once, as a charged cell's run starts from neutral atoms' densities, and is harmless there. Where mixing didn't settle, a run went on by direct minimisation, and any error from FEXCP is that first try's.", "known_errors": "Against measurements, this study's HSE06 values (r²SCAN's at metals) were off on average by 0.32 eV (28.4%) in 55 shifts of atoms at interfaces or defects (with the right sign in 50 of the 51 of 0.3 eV or more), 0.33 eV (12.1%) in 16 shifts between layers (with the right sign in 16 of the 16 of 0.3 eV or more) and 0.42 eV (42% of a typical shift of 1 eV) in 38 lines counted from another element's or from a metal's Fermi level. Our marks are 25% with nine right signs in ten for each of the first two groups, and 0.5 eV for the third. By those, the first misses. Without GeO₂'s values, whose miss led us to change Ge's PAW file, the first group was 0.29 eV (26.6%) off, and the first misses. 49 more measured values have no calculated one. A measured peak's assignment to a bonding is itself often inferred, and some were measured on another shell, as Ga's and Ge's 3d. As a test of the frozen core, HSE06's shifts between gas molecules were set against all-electron ΔSCF in PySCF: Hf 4f was, on average over 3 shifts, 0.29 eV (21%) too large. In r²SCAN, a cell of twice the area moved six shifts in three clean stacks by up to 0.04 eV (4% of a shift of 1 eV), and a 4 × 4 mesh of k-points by up to 0.01. A shift between two layers includes this model's interface dipole. Its error can only be judged from the band offsets, which have the functional's own error too. In our DFT code's HSE06 its barrier for holes from monoclinic HfO₂ into amorphous SiO₂, as a mean over its interfaces, is 0.44 eV (43%) under the median of 2 laboratories' measurements.", "conventions": "A shift is positive where the binding energy is higher, and counts from a layer's mean line in the clean stack: Hf 4f from that of the monoclinic HfO₂. A mean line is that of the layer's regular inner atoms, with their mean initial state and the mean screening of up to three of them. A shift's initial-state part is that of the core's Kohn–Sham level in the ground state, and its final-state part is the rest, which comes from how the hole is screened. Each binding energy is calculated as a difference from the same line in a gas. A shift uses no measured value. The valence edge of monoclinic HfO₂ is its bulk's, at the layer's middle in the clean stack, in each functional's own bands, and a crystal's includes spin–orbit coupling. Its distance from this cell's last filled level is our DFT code's, with r²SCAN's for PBEsol. A measurement from the Fermi level is higher by that level's height over the edge. An IAO charge is an atom's charge in our DFT code's intrinsic atomic orbitals, in HSE06, without the hole. Atoms keep their numbers in the clean stack. A depth counts from the plane that divides two layers, which an interface's own atoms can lie on either side of. Interface 1 is monoclinic HfO₂(001) under amorphous SiO₂. Interface 2 is monoclinic HfO₂(001) over amorphous SiO₂.", "mean_lines": [{"line": "Hf 4f", "layer": "monoclinic HfO₂", "inner_atoms": 30, "of_which_a_hole_counts_in_the_mean": 3, "shift_eV": "the zero", "Hf 4f binding energy from the valence edge of monoclinic HfO₂, less that of gaseous HfF₄ from the vacuum, eV": {"HSE06": -11.63, "r²SCAN": -10.85, "PBEsol": -10.58}, "standard_deviation_of_their_initial_state_shifts_in_PBEsol_eV": 0.09, "slope_of_the_layer's_initial_state_shifts_along_z_in_PBEsol_eV_per_nm": 0.04, "part of the line that is screening by the other layers, in the continuum model, eV": 0.05}], "atoms_with_a_hole": [{"atom": "Hf29", "place": "6.3 Å into the monoclinic HfO₂ from interface 1", "bonds_angstrom": {"O51": 2.047, "O56": 2.057, "O81": 2.106, "O69": 2.169, "O70": 2.173, "O76": 2.185, "O79": 2.229}, "iao_charge": 1.54, "Hf 4f shift, eV": {"HSE06": -0.09, "r²SCAN": -0.08, "PBEsol": -0.07}, "parts_of_PBEsol's_shift_eV": {"initial_state": -0.08, "final_state": 0.01}}, {"atom": "Hf27", "place": "6.2 Å into the monoclinic HfO₂ from interface 1", "bonds_angstrom": {"O53": 2.04, "O52": 2.054, "O67": 2.141, "O64": 2.159, "O89": 2.175, "O73": 2.233, "O74": 2.252}, "iao_charge": 1.55, "Hf 4f shift, eV": {"HSE06": 0.06, "r²SCAN": 0.06, "PBEsol": 0.06}, "parts_of_PBEsol's_shift_eV": {"initial_state": 0.07, "final_state": -0.01}}, {"atom": "Hf47", "place": "0.6 Å into the monoclinic HfO₂ from interface 1", "bonds_angstrom": {"O241": 1.942, "O245": 2.01, "O129": 2.113, "O138": 2.219, "O117": 2.274, "O265": 2.392, "O105": 2.646}, "iao_charge": 1.64, "Hf 4f shift, eV": {"HSE06": 0.13, "r²SCAN": 0.12, "PBEsol": 0.13}, "parts_of_PBEsol's_shift_eV": {"initial_state": -0.02, "final_state": 0.15}}, {"atom": "Hf2", "place": "1.3 Å into the monoclinic HfO₂ from interface 2", "bonds_angstrom": {"O143": 1.886, "O123": 1.968, "O119": 2.072, "O193": 2.17, "O102": 2.196}, "iao_charge": 1.58, "Hf 4f shift, eV": {"HSE06": 0.02, "r²SCAN": 0.0, "PBEsol": 0.03}, "parts_of_PBEsol's_shift_eV": {"initial_state": -0.17, "final_state": 0.2}}, {"atom": "Hf7", "place": "1.7 Å into the monoclinic HfO₂ from interface 2", "bonds_angstrom": {"O131": 1.913, "O125": 2.001, "O99": 2.081, "O258": 2.106, "O103": 2.183, "O119": 2.192}, "iao_charge": 1.5, "Hf 4f shift, eV": {"HSE06": -0.35, "r²SCAN": -0.33, "PBEsol": -0.31}, "parts_of_PBEsol's_shift_eV": {"initial_state": -0.49, "final_state": 0.18}}, {"atom": "Hf22", "place": "6.3 Å into the monoclinic HfO₂ from interface 2", "bonds_angstrom": {"O58": 2.042, "O57": 2.079, "O66": 2.126, "O90": 2.133, "O67": 2.141, "O72": 2.243, "O74": 2.259}, "iao_charge": 1.55, "Hf 4f shift, eV": {"HSE06": 0.0, "r²SCAN": 0.0, "PBEsol": 0.0}, "parts_of_PBEsol's_shift_eV": {"initial_state": 0.0, "final_state": 0.0}}], "agreement_of_the_functionals_on_those_shifts": {"margin": 0.1, "all methods": {"on_each_atom's_sign": {"agree": 2, "disagree": 0, "too_close_to_tell": 4}, "on_each_pair's_order": {"agree": 8, "disagree": 0, "too_close_to_tell": 7}}, "r²SCAN against HSE06": {"on_each_atom's_sign": {"agree": 2, "disagree": 0, "too_close_to_tell": 4}, "on_each_pair's_order": {"agree": 9, "disagree": 0, "too_close_to_tell": 6}, "mean_difference": 0.0, "mean_absolute_difference_as_percent_of_the_mean_size": 9.2, "mean_absolute_difference_in_changes_between_atoms_as_percent_of_their_mean_size": 9.1}, "PBEsol against HSE06": {"on_each_atom's_sign": {"agree": 2, "disagree": 0, "too_close_to_tell": 4}, "on_each_pair's_order": {"agree": 8, "disagree": 0, "too_close_to_tell": 7}, "mean_difference": 0.0117, "mean_absolute_difference_as_percent_of_the_mean_size": 10.8, "mean_absolute_difference_in_changes_between_atoms_as_percent_of_their_mean_size": 9.4}}, "PBEsol's initial-state shifts of all the Hf atoms, with no hole": [{"layer": "monoclinic HfO₂", "bonded_to": "five O", "atoms": 1, "mean_eV": -0.17}, {"layer": "monoclinic HfO₂", "bonded_to": "six O", "atoms": 3, "mean_eV": -0.39, "range_eV": [-0.49, -0.24]}, {"layer": "monoclinic HfO₂", "bonded_to": "seven O", "atoms": 46, "mean_eV": 0.01, "range_eV": [-0.38, 0.63]}], "median minutes for one hole on 32 CPUs, with each functional starting from the last one's orbitals": {"PBEsol": 9.3, "r²SCAN": 8.4, "HSE06": 45.2}, "run_times": ["single points of the ground state in VASP, in PBEsol, then r²SCAN, then HSE06 (267 atoms): 5,537 s on 32 vCPUs (AMD EPYC).", "single points with a core hole in VASP, in PBEsol, then r²SCAN, then HSE06, 6 runs (267 atoms): 3,083 to 7,084 s each on 32 vCPUs (AMD EPYC, Intel Xeon)."]}